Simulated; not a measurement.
{"formula": "C12H14Br2CuN2", "space_group": "P2_1/c", "property": "Bader charges", "method": {"name": "r²SCAN+rVV10, with Bader's analysis of the density", "program": "our DFT code", "known_error": "In our tests on over 100 crystals, our DFT code's and VASP's mean charges of an element differed by 0.01 e in the median, and by about 0.3 e at most, in perchlorates, where our DFT code's match a calculation with all the electrons."}, "notes": ["Sites are numbered by element in the order of the structure's list, and are given only where an element's atoms differ by 0.05 e or more.", "A Bader charge is not an oxidation state: in a salt it's usually smaller, and in an alloy it also counts how the atoms share the space.", "Our own script averages the atoms' charges, and gives any maximum of the density on a bond between two like atoms of a non-metal or metalloid to those atoms.", "The remaining notes are on the crystal's structure and ground state.", "r²SCAN binds monovalent Cu in halides too weakly against divalent Cu and the metal, by 0.3 to 0.5 eV for each Cu atom in our tests against measurement. So it makes the real CuCl, CuBr and CuI unstable, and halides with less Cu too stable.", "Without a U, the gap in r²SCAN+rVV10 of a compound with moments on an open d shell can be several times too narrow.", "r²SCAN+rVV10 can choose the wrong magnetic order, or give one to a crystal that really has none."], "values": {"mean_charges_e": {"N": -1.33, "H": 0.07, "Cu": 0.96, "C": 0.16, "Br": -0.59}, "charges_of_unlike_sites_e": {"H1": 0.08, "H2": 0.03, "H3": 0.11, "H4": 0.08, "H5": 0.11, "H6": 0.03, "H7": 0.03, "C1": -0.04, "C2": 0.51, "C3": -0.02, "C4": 0.5, "C5": 0.01, "C6": -0.01}, "mean_basin_volumes_Å3": {"N": 12.3, "H": 6.6, "Cu": 12.2, "C": 10.3, "Br": 36.0}}, "structure": {"cell": {"a": 3.959, "b": 14.096, "c": 11.731, "beta": 94.76}, "sites": [["N", "4e", 0.014, 0.1361, 0.0446], ["H", "4e", 0.0262, 0.1015, 0.6368], ["H", "4e", 0.084, 0.0826, 0.3908], ["H", "4e", 0.1978, 0.6055, 0.3054], ["H", "4e", 0.2078, 0.7244, 0.7425], ["H", "4e", 0.2278, 0.1776, 0.8985], ["H", "4e", 0.4022, 0.1627, 0.3576], ["H", "4e", 0.4727, 0.0845, 0.4752], ["Cu", "2a", 0, 0, 0], ["C", "4e", 0.0226, 0.1751, 0.6093], ["C", "4e", 0.1024, 0.6621, 0.3562], ["C", "4e", 0.1052, 0.7439, 0.8219], ["C", "4e", 0.1338, 0.203, 0.9772], ["C", "4e", 0.1462, 0.2013, 0.506], ["C", "4e", 0.2842, 0.1294, 0.4282], ["Br", "4e", 0.3824, 0.5379, 0.6689]], "relaxed_in": "r²SCAN+rVV10", "starting_structure": "a measured one from the Crystallography Open Database"}, "ground_state": {"method": "r²SCAN+rVV10", "program": "our DFT code", "energy_above_hull_meV_per_atom": 189, "magnetic_order": "antiferromagnetic"}, "run_times": {"this_property": ["Our DFT code, r²SCAN+rVV10 single point with Bader charges (124 atoms, 32 k-points, spin-polarised): 3.8 min on 16 vCPUs (Intel Xeon)."]}}